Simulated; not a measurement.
{"formula": "SrAuScSe3", "space_group": "P2_1/m", "property": "orbital make-up of the electronic states", "method": {"name": "r²SCAN, with Löwdin's projections of the states", "program": "our DFT code", "known_error": "In our tests on 61 crystals, our DFT code and VASP agreed within 0.05 eV on a centre and 1 point on a share nine times in ten, but another choice of orbitals often changes a share by 10 to 60% of itself, and typically moves a centre by 0.1 eV, or by 0.3 for an early metal's d and 0.7 for a metal's p."}, "notes": ["Our DFT code projects the states on free atoms' orbitals, made orthogonal by Löwdin's method, and our own script averages over energy, so counts and shares are approximate.", "A shell's centre is the mean energy of the middle 80% of its filled states, over all its element's atoms, and its marks are the means around their 10% and 90% points. Its count includes its share of the bonds, so a formally empty shell has one too.", "Energies are from the valence-band top, and states are counted down to −12 eV, or −17 for Sc 3d and Se 4p. A shell may have gaps between its marks, so its centre is a mean and needn't be a level. Weight in a distant band can pull a mark far out, and the centre too.", "The shares of the highest filled and the lowest empty state are means over any states that are degenerate with them. Those within 0.3 eV can differ, since a flatter band nearby can outweigh that state.", "The rest of the states lies in shells that aren't named, such as most elements' outer s, or in no orbital, as between the atoms. At the lowest empty state it is so large that the named shells are a poor description. Most metals' empty p shells aren't projected on, so their neighbours' counts and shares take in part of that weight.", "The empty d shell of Sr is projected on for the shares, and not for the counts.", "The d shells of Sr and Sc are wide enough to take in part of the neighbours' states, so their weight in the filled states can be too high.", "These states are calculated without spin–orbit coupling, which would split Au 5d and Se 4p, and could mix or swap the make-up of the band edges."], "caution": "The crystal's structure or ground state is in some doubt; see the notes after the results.", "values": {"filled_shells": {"Au 5d": {"electrons_per_atom": 9.7, "centre_eV": -4.35, "lower_mark_eV": -5.6, "upper_mark_eV": -2.0}, "Sc 3d": {"electrons_per_atom": 1.6, "centre_eV": null, "lower_mark_eV": null, "upper_mark_eV": -1.6}, "Se 4p": {"electrons_per_atom": 4.9, "centre_eV": -3.08, "lower_mark_eV": -5.2, "upper_mark_eV": -1.4}}, "shares_within_0.3_eV_of_the_valence_band_top_percent": {"Se 4p": 63, "Au 5d": 28, "Sc 3d": 3, "Sr 4d": 3, "the rest": 2}, "shares_within_0.3_eV_of_the_conduction_band_bottom_percent": {"Se 4p": 30, "Sc 3d": 21, "Sr 4d": 17, "Au 5d": 1, "the rest": 31}, "shares_of_the_highest_filled_state_percent": {"Se 4p": 69, "Au 5d": 26, "Sr 4d": 2, "Sc 3d": 2, "the rest": 1}, "shares_of_the_lowest_empty_state_percent": {"Se 4p": 31, "Sr 4d": 17, "Sc 3d": 7, "Au 5d": 2, "the rest": 43}}, "structure": {"cell": {"a": 8.034, "b": 4.033, "c": 9.32, "beta": 105.9}, "sites": [["Sr", "2e", 0.2157, 0.25, 0.2563], ["Au", "2e", 0.1138, 0.25, 0.5823], ["Sc", "2e", 0.6787, 0.25, 0.166], ["Se", "2e", 0.0946, 0.25, 0.8595], ["Se", "2e", 0.5617, 0.25, 0.8623], ["Se", "2e", 0.6982, 0.25, 0.4644]], "relaxed_in": "r²SCAN", "starting_structure": "a calculated one from the Open Quantum Materials Database"}, "ground_state": {"method": "r²SCAN", "program": "our DFT code", "energy_above_hull_meV_per_atom": 66, "magnetic_order": "none"}, "notes_on_the_results": {"notes": ["Part of Sc 3d lies far down, among the s bands, which pull its lower mark down to −8.9 eV, and can pull its centre too, which comes out at −3.15 eV, so neither is given as a value.", "The remaining notes are on the crystal's structure and ground state.", "In r²SCAN, a gap as narrow as this crystal's is often half the real one, or less."]}, "run_times": {"this_property": ["Our DFT code, r²SCAN single point with density of states, 2 runs (12 atoms, 180 k-points, 686-point k-mesh for the density of states): 37 to 43 s each on 16 vCPUs (AMD EPYC).", "Of these, the runs added for the analysis of the shells (methods run: r²SCAN) used 11 vCPU-minutes.", "Of these, the runs added for the analysis of the band edges (methods run: r²SCAN) used 9.9 vCPU-minutes.", "A calculation may also rest on runs that weren't added for it."]}}